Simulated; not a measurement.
{"material": "amorphous SiO₂/largely crystalline HfO₂ with an oxide layer of 50% Ba and 50% Ta", "family": "dipole layers between amorphous silica and largely crystalline hafnia", "design": {"dopant": "Ta", "codopant": "Ba", "share": 50}, "added_cations_1e14_per_cm2": {"Ba": 3.63, "Ta": 3.63}, "method": "Learned potentials made this structure. NEP89 quenched the two films, and PET-MAD relaxed them, and then, with every mass set to 25 u, melted the middle of the stack at 5000 K, held it at 3200 K for 4.5 ps, cooled it to 1400 K in 9 ps and then to 100 K, and relaxed it. r²SCAN at 500 eV (PAW, Γ point, dipole correction) then relaxed it for up to 12 steps, towards 0.12 eV/Å. Atoms tagged 0 stayed where the potentials put them, and those tagged 2 moved as one body. The undoped stacks' and crystalline oxides' values were calculated beforehand in the DFT code, with the same PAW files. A threshold shift is the vacuum step of a blank, which is the same stack with a layer of HfO₂, less this stack's.", "check_against_measurements": "This method missed its check: for six elements, differences between mean shifts were 0.32 V off, where 0.25 was allowed and predicting no change gives 0.44. That supports a large change's direction, and not its size. The other quantities are unchecked. No measured shift was compared for Ba.", "limits": "There is no silicon channel, gate metal or fixed charge, and the layer was put at the interface by hand. The potentials have no explicit long-range electrostatics. PET-MAD's energies favour large dipoles more than r²SCAN's do, so it probably exaggerates differences between layers. The slab's free faces can set its gap. The melt's height is fixed by an assumed volume for each oxide, which the added thickness mostly repeats.", "note": "This is one small glass. Its step scatters from glass to glass by 0.6 to 1.2 V, depending on the layer, so only the mean of many is a prediction. A state's shares are as the DFT code divides it among the atoms, and another division would give other shares.", "zero_of_the_shifts": "The blank only adds HfO₂ to HfO₂, which should shift nothing, yet its vacuum step lies 0.26 ± 0.05 V from that of the stack with no layer, for an unknown cause. So the zero of these shifts is unsure by about that much, and those from the blank were mostly more negative than the measured ones.", "threshold_shift_of_all_cells_V": {"mean": -0.731, "standard_error": 0.082, "cells": 128, "mean_from_the_stack_with_no_layer": -0.466}, "r2SCAN": {"vacuum_step_hafnia_less_silica_eV": -2.397, "slab_gap_eV": 2.857, "highest_filled_state_shares": {"O": 0.9, "Si": 0.05, "Hf": 0.0, "Ta": 0.0, "Ba": 0.05}, "lowest_empty_state_shares": {"O": 0.4, "Si": 0.0, "Hf": 0.6, "Ta": 0.0, "Ba": 0.0}, "threshold_shift_V": 0.453, "largest_force_left_eV_per_angstrom": 0.102, "dopants": {"Ba": {"effective_coordination_number": 6.43, "oxygen_bond_angstrom": 2.76, "share_of_its_oxygens_on_Si": 0.46, "share_of_its_oxygens_on_Hf": 0.46}, "Ta": {"effective_coordination_number": 4.73, "oxygen_bond_angstrom": 1.924, "share_of_its_oxygens_on_Si": 0.42, "share_of_its_oxygens_on_Hf": 0.42}}, "Si_O_Si_bridges": 42, "oxygens_on_one_Si": 13, "O_O_bonds": 0}, "structure_from_the_learned_potentials": {"cell_angstrom": [10.5, 10.5, 30.0], "elements": "O O O O O Si Si O Si Si Si Si O O O O O O Si O O O Si O Si Si O Si Si O O O O O O Si O O O O Si O O O O Si Si Si O O O Si Si Si O O O O O O O Si O O O Si O O Si Si O O Hf Hf O Hf Hf O Hf O O O O O Hf O O O O Hf O O Hf Hf Hf Hf Hf O Hf O O Hf Hf O O O O O O O O Hf O O Hf O Hf O O O O O Hf O O Hf O O O O O Hf O O O O Hf O Hf O O O Hf O O O O Ta Ba O Ta Ba O O O O O Ta O Ta O O Ba O Ba O", "tags": "1110001010101101001111000100110001011100111010110101001111011100011100002121211222111211111221211111222121112222222222212111111221222111211212221111111111111111111111", "positions_angstrom": [[6.907, 0.543, 9.517], [0.824, 8.106, 9.11], [9.362, 10.068, 17.826], [3.056, 2.138, 5.393], [9.836, 2.84, 7.686], [6.588, 8.017, 8.643], [8.061, 8.082, 13.013], [6.633, 6.939, 7.439], [2.455, 8.222, 9.221], [5.746, 5.693, 6.951], [5.872, 4.575, 18.29], [9.728, 3.36, 6.132], [9.086, 10.235, 10.645], [3.675, 0.778, 14.045], [7.892, 8.933, 8.488], [2.36, 0.418, 11.661], [4.562, 0.267, 6.56], [6.863, 2.815, 7.626], [7.592, 6.302, 10.557], [1.51, 2.965, 11.868], [6.314, 3.031, 18.599], [6.39, 7.279, 10.045], [1.737, 2.535, 6.227], [1.404, 1.349, 7.303], [3.181, 6.99, 6.806], [10.496, 6.812, 9.617], [0.522, 5.616, 8.635], [4.098, 9.515, 7.427], [8.621, 0.332, 12.155], [3.922, 9.07, 12.787], [2.936, 9.624, 8.579], [5.341, 8.984, 8.316], [10.031, 4.957, 6.257], [10.284, 1.059, 12.306], [1.696, 6.51, 6.405], [1.174, 1.52, 11.392], [1.746, 7.546, 13.153], [3.907, 6.358, 12.303], [3.284, 7.019, 8.441], [5.412, 4.876, 8.312], [3.735, 0.182, 12.519], [0.591, 1.615, 9.815], [7.504, 4.756, 10.442], [1.871, 3.975, 6.995], [10.33, 4.827, 16.002], [6.883, 3.196, 6.031], [0.275, 7.011, 12.73], [9.509, 4.737, 14.616], [3.531, 8.483, 6.304], [10.274, 5.732, 13.567], [0.426, 2.668, 5.271], [3.119, 7.774, 12.268], [5.512, 3.273, 8.426], [0.095, 1.511, 8.258], [8.906, 6.842, 9.66], [7.822, 6.775, 12.102], [0.379, 6.474, 11.185], [9.722, 8.19, 13.109], [6.562, 4.777, 5.902], [5.048, 0.755, 11.689], [7.534, 1.603, 11.75], [8.342, 10.291, 9.215], [9.449, 0.382, 8.161], [4.343, 6.039, 6.226], [8.344, 2.953, 5.424], [6.226, 1.401, 10.724], [5.57, 2.677, 9.949], [2.78, 8.098, 10.756], [0.892, 5.282, 7.097], [4.426, 1.811, 6.184], [4.299, 2.592, 7.607], [5.72, 2.302, 5.336], [7.43, 1.792, 24.299], [0.13, 3.638, 19.941], [2.177, 0.648, 24.718], [3.92, 8.275, 20.463], [3.929, 1.798, 24.299], [8.409, 7.012, 16.882], [3.921, 7.434, 16.624], [2.174, 5.902, 24.726], [0.426, 3.052, 22.72], [9.177, 8.341, 24.668], [8.925, 4.338, 21.111], [7.594, 9.5, 12.433], [4.06, 3.166, 20.603], [5.681, 0.648, 24.722], [2.617, 4.585, 14.623], [7.959, 5.074, 14.85], [3.63, 7.358, 18.651], [7.422, 2.781, 20.465], [4.318, 4.557, 18.971], [0.424, 5.577, 22.912], [3.924, 7.052, 24.296], [1.632, 0.269, 19.501], [9.177, 9.709, 23.19], [8.56, 1.268, 17.967], [7.225, 6.186, 20.863], [4.136, 1.269, 16.776], [0.362, 7.453, 20.655], [6.738, 0.645, 17.404], [9.174, 5.9, 24.729], [0.426, 1.794, 24.299], [5.678, 9.713, 23.193], [5.553, 1.788, 20.639], [5.676, 5.904, 24.726], [5.73, 7.454, 20.803], [5.846, 7.763, 16.878], [2.264, 4.176, 20.898], [7.429, 0.326, 22.901], [5.676, 3.09, 24.673], [9.178, 3.086, 24.682], [2.176, 9.715, 23.19], [2.173, 8.343, 24.662], [0.426, 8.303, 22.709], [7.427, 7.049, 24.298], [0.426, 0.33, 22.904], [9.176, 4.459, 23.207], [7.436, 3.049, 22.72], [5.673, 8.344, 24.668], [0.447, 5.784, 19.531], [3.927, 8.304, 22.71], [0.849, 10.476, 14.886], [1.591, 4.127, 16.332], [4.79, 6.442, 14.982], [2.489, 9.722, 21.058], [5.154, 1.032, 18.624], [2.387, 6.913, 20.771], [7.431, 8.298, 22.712], [3.926, 5.576, 22.913], [0.642, 8.878, 19.417], [3.93, 0.33, 22.906], [5.677, 4.464, 23.204], [2.178, 3.089, 24.674], [8.844, 7.3, 20.643], [7.91, 0.972, 19.932], [3.278, 1.679, 19.477], [0.425, 7.051, 24.296], [5.862, 4.376, 21.15], [2.472, 5.62, 19.115], [9.175, 0.643, 24.72], [4.831, 9.736, 19.333], [7.428, 5.576, 22.912], [2.174, 4.462, 23.202], [3.928, 3.052, 22.717], [5.285, 3.817, 13.582], [9.738, 3.29, 13.91], [5.939, 4.968, 16.746], [2.647, 0.518, 15.843], [9.614, 3.774, 11.238], [2.459, 5.94, 16.992], [4.134, 5.168, 13.78], [7.376, 8.718, 18.713], [9.251, 1.847, 16.108], [9.001, 3.104, 18.924], [6.91, 5.571, 19.035], [0.46, 1.673, 20.077], [7.374, 7.76, 14.434], [10.193, 1.467, 14.574], [3.054, 9.045, 15.946], [7.018, 6.522, 15.869], [1.548, 2.232, 15.584], [8.61, 0.637, 13.874], [6.254, 1.76, 14.733], [1.497, 3.837, 18.327], [0.195, 8.448, 16.566], [1.776, 0.19, 17.519]]}, "structure_after_r2SCAN": {"cell_angstrom": [10.5, 10.5, 30.0], "elements": "O O O O O Si Si O Si Si Si Si O O O O O O Si O O O Si O Si Si O Si Si O O O O O O Si O O O O Si O O O O Si Si Si O O O Si Si Si O O O O O O O Si O O O Si O O Si Si O O Hf Hf O Hf Hf O Hf O O O O O Hf O O O O Hf O O Hf Hf Hf Hf Hf O Hf O O Hf Hf O O O O O O O O Hf O O Hf O Hf O O O O O Hf O O Hf O O O O O Hf O O O O Hf O Hf O O O Hf O O O O Ta Ba O Ta Ba O O O O O Ta O Ta O O Ba O Ba O", "tags": "1110001010101101001111000100110001011100111010110101001111011100011100002121211222111211111221211111222121112222222222212111111221222111211212221111111111111111111111", "positions_angstrom": [[6.971, 0.579, 9.514], [0.841, 8.129, 9.086], [9.731, 10.155, 17.706], [3.056, 2.138, 5.393], [9.836, 2.84, 7.686], [6.588, 8.017, 8.643], [8.309, 8.19, 13.007], [6.633, 6.939, 7.439], [2.467, 8.226, 9.214], [5.746, 5.693, 6.951], [6.286, 4.654, 18.241], [9.728, 3.36, 6.132], [9.153, 10.244, 10.63], [3.864, 0.8, 13.978], [7.892, 8.933, 8.488], [2.53, 0.444, 11.584], [4.562, 0.267, 6.56], [6.863, 2.815, 7.626], [7.647, 6.356, 10.629], [1.671, 2.976, 11.811], [6.754, 3.107, 18.468], [6.437, 7.292, 10.059], [1.737, 2.535, 6.227], [1.404, 1.349, 7.303], [3.181, 6.99, 6.806], [10.542, 6.828, 9.61], [0.522, 5.616, 8.635], [4.098, 9.515, 7.427], [8.778, 0.406, 12.136], [4.125, 9.104, 12.676], [2.936, 9.624, 8.579], [5.341, 8.984, 8.316], [10.031, 4.957, 6.257], [10.464, 1.066, 12.246], [1.696, 6.51, 6.405], [1.332, 1.538, 11.319], [1.983, 7.54, 13.114], [4.188, 6.418, 12.21], [3.284, 7.019, 8.441], [5.412, 4.876, 8.312], [3.897, 0.21, 12.455], [0.649, 1.634, 9.789], [7.568, 4.805, 10.592], [1.871, 3.975, 6.995], [10.763, 4.933, 15.924], [6.883, 3.196, 6.031], [0.499, 7.08, 12.655], [9.844, 4.804, 14.601], [3.531, 8.483, 6.304], [10.46, 5.856, 13.53], [0.426, 2.668, 5.271], [3.332, 7.788, 12.2], [5.512, 3.273, 8.426], [0.095, 1.511, 8.258], [8.961, 6.868, 9.721], [7.881, 6.904, 12.148], [0.541, 6.481, 11.136], [9.965, 8.305, 12.906], [6.562, 4.777, 5.902], [5.217, 0.817, 11.698], [7.69, 1.676, 11.712], [8.371, 10.279, 9.219], [9.449, 0.382, 8.161], [4.343, 6.039, 6.226], [8.344, 2.953, 5.424], [6.355, 1.475, 10.718], [5.632, 2.717, 9.956], [2.827, 8.107, 10.737], [0.892, 5.282, 7.097], [4.426, 1.811, 6.184], [4.299, 2.592, 7.607], [5.72, 2.302, 5.336], [7.906, 1.832, 24.227], [0.558, 3.722, 19.818], [2.654, 0.689, 24.646], [4.369, 8.34, 20.374], [4.406, 1.839, 24.227], [8.815, 7.064, 16.956], [4.335, 7.514, 16.531], [2.65, 5.942, 24.654], [0.903, 3.092, 22.648], [9.654, 8.382, 24.596], [9.388, 4.401, 21.035], [7.747, 9.608, 12.512], [4.488, 3.229, 20.545], [6.158, 0.688, 24.65], [3.091, 4.622, 14.573], [8.307, 5.125, 14.923], [4.069, 7.423, 18.576], [7.872, 2.859, 20.36], [4.754, 4.618, 18.945], [0.901, 5.618, 22.84], [4.401, 7.092, 24.224], [2.05, 0.36, 19.468], [9.654, 9.75, 23.118], [8.931, 1.349, 17.844], [7.687, 6.256, 20.803], [4.473, 1.339, 16.678], [0.822, 7.52, 20.594], [7.105, 0.704, 17.324], [9.651, 5.94, 24.657], [0.903, 1.835, 24.227], [6.155, 9.753, 23.121], [5.991, 1.872, 20.498], [6.153, 5.944, 24.654], [6.195, 7.546, 20.733], [6.242, 7.904, 16.838], [2.709, 4.248, 20.845], [7.906, 0.367, 22.829], [6.153, 3.131, 24.601], [9.654, 3.127, 24.61], [2.653, 9.756, 23.118], [2.65, 8.384, 24.59], [0.902, 8.344, 22.637], [7.904, 7.089, 24.226], [0.902, 0.37, 22.832], [9.653, 4.499, 23.135], [7.913, 3.09, 22.648], [6.15, 8.385, 24.596], [0.896, 5.872, 19.437], [4.404, 8.344, 22.638], [1.133, 10.546, 14.86], [2.01, 4.204, 16.241], [5.187, 6.569, 14.872], [2.935, 9.778, 20.998], [5.519, 1.109, 18.508], [2.839, 6.98, 20.694], [7.908, 8.339, 22.64], [4.402, 5.617, 22.841], [1.031, 8.973, 19.383], [4.407, 0.37, 22.834], [6.153, 4.505, 23.132], [2.655, 3.13, 24.602], [9.307, 7.357, 20.59], [8.356, 1.054, 19.848], [3.678, 1.756, 19.421], [0.902, 7.091, 24.224], [6.325, 4.431, 21.089], [2.918, 5.694, 19.029], [9.652, 0.684, 24.648], [5.228, 9.823, 19.253], [7.905, 5.616, 22.84], [2.65, 4.503, 23.13], [4.405, 3.092, 22.645], [5.735, 3.919, 13.517], [10.089, 3.382, 13.857], [6.234, 5.148, 16.729], [2.94, 0.586, 15.796], [9.764, 3.833, 11.17], [2.892, 6.007, 16.921], [4.566, 5.256, 13.688], [7.789, 8.844, 18.703], [9.603, 1.958, 16.019], [9.437, 3.178, 18.819], [7.353, 5.613, 18.994], [0.891, 1.765, 20.041], [7.853, 7.892, 14.521], [10.49, 1.533, 14.468], [3.404, 9.113, 15.902], [7.436, 6.63, 15.906], [1.897, 2.301, 15.536], [8.844, 0.762, 13.848], [6.461, 1.73, 14.648], [1.945, 3.906, 18.239], [0.601, 8.458, 16.573], [2.122, 0.26, 17.495]]}, "run_times": ["melt and quench of 2 cells with the learned potential PET-MAD, 64 runs (166 atoms): 1,967 to 9,373 s each on 4 vCPUs (AMD EPYC, Intel Xeon).", "r²SCAN relaxation, 128 runs (166 atoms): 128 to 1,095 s each on 16 vCPUs (AMD EPYC, Intel Xeon).", "HSE06 single point, 4 runs (166 atoms): 546 to 1,048 s each on 16 vCPUs (AMD EPYC, Intel Xeon)."]}